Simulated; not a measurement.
{"formula": "La2Au3Ga6", "space_group": "P-62m", "property": "relaxed structure and formation energy", "method": {"name": "r²SCAN", "program": "our DFT code", "known_error": "On alloys and other crystals with few anions or none in our tests, it missed measured formation enthalpies by 0.05 eV per atom and volumes by 1.5% on average. Its competing phases and elements may have used any of our builds. Put on one zero, their energies agreed within 0.13 meV per atom in nine of ten, but about one magnetic run in fifty ended in another state."}, "notes": ["A learned potential took the relaxation's first steps, and DFT finished it. No distortion of lower symmetry was looked for, except any that an order of spins or orbitals brings, so the crystal may be unstable against one.", "The values with spin–orbit coupling rest on a further run, with no atom moved. All the others leave it out. In our tests on six compounds, our DFT code and VASP differed by 0.01 eV per atom on average in the coupling's effect on the formation energy.", "The hull is built from a list of measured and predicted phases of these elements, in the same method. Most of those were relaxed by a learned potential and then loosely by DFT, which in a few left the potential's cell as it was.", "In our tests the cohesive energies of 22 transition metals missed by 0.4 eV per atom on average, and a compound carries its elements' errors in proportion.", "The states at the Fermi level are averaged over about 0.1 eV.", "A label such as Ga1 counts that element's sites, in the structure's order.", "The formation energy is relative to double hcp La, fcc Au and α-Ga.", "Our list of phases has no other structure of this formula, so none was compared."], "structure": {"cell": {"a": 7.822, "c": 4.356}, "sites": [["La", "2c", "1/3", "2/3", 0], ["Au", "3g", 0.3629, 0, 0.5], ["Ga", "3f", 0.189, 0, 0], ["Ga", "3g", 0.6914, 0, 0.5]], "relaxed_in": "r²SCAN", "before_relaxation": {"source": "a calculated one from the Alexandria database", "space_group": "P-62m", "cell": {"a": 7.991, "c": 4.273}, "sites": [["La", "2c", "1/3", "2/3", 0], ["Au", "3g", 0.3678, 0, 0.5], ["Ga", "3f", 0.1867, 0, 0], ["Ga", "3g", 0.6927, 0, 0.5]]}}, "values": {"formation_energy_eV_per_atom": -0.646, "energy_above_hull_meV_per_atom": 54, "cohesive_energy_eV_per_atom": 3.84, "band_gap_eV": 0.0, "states_at_fermi_level_per_eV_per_atom": 0.49, "unenhanced_sommerfeld_coefficient_mJ_per_K2_per_mol_of_atoms": 1.17, "density_g_per_cm3": 9.26, "volume_Å3_per_atom": 20.98, "magnetic_order": "none", "formation_energy_with_spin_orbit_eV_per_atom": -0.671, "band_gap_with_spin_orbit_eV": 0.0, "states_at_fermi_level_with_spin_orbit_per_eV_per_atom": 0.48, "dimensions_of_bonding": 3, "is_polar": false, "nearest_neighbours_Å": {"Ga–Ga": 2.56, "Au–Ga": 2.57, "La–Au": 3.32}, "neighbours": {"La": "6 Au at 3.32 Å and 9 Ga (3 at 3.32 and 6 at 3.48 Å)", "Au": "5 Ga (3 at 2.57 and 2 at 2.65 Å) and 4 La at 3.32 Å", "Ga1": "6 Ga (2 at 2.56 and 4 at 3.03 Å), 2 Au at 2.57 Å and 2 La at 3.32 Å", "Ga2": "3 Au (1 at 2.57 and 2 at 2.65 Å), 4 Ga at 3.03 Å and 4 La at 3.48 Å"}, "lowest_mixture_of_other_formulas": [{"formula": "La2Au3Ga5", "space_group": "Ibam", "share_of_atoms": 0.606, "formation_energy_eV_per_atom": -0.757, "structure_is_from": "Alexandria"}, {"formula": "LaAuGa3", "space_group": "I4mm", "share_of_atoms": 0.303, "formation_energy_eV_per_atom": -0.729, "structure_is_by_analogy": true}, {"formula": "AuGa2", "space_group": "Fm-3m", "share_of_atoms": 0.091, "formation_energy_eV_per_atom": -0.225, "structure_is_from": "the Materials Project"}], "energy_above_that_mixture_meV_per_atom": 54}, "notes_on_the_results": {"notes": ["No lower state came from starting with parallel or opposed spins."]}, "run_times": {"relaxation_and_ground_state": ["The learned potential PET-MAD, first guess at the structure, which DFT may not use (11 atoms): 14 s on 4 vCPUs (AMD EPYC).", "Our DFT code, r²SCAN single point, 8 runs (11 atoms): from 15 s (200 k-points, light settings) to 40 s (588 k-points) on 4 vCPUs, summing to 3.6 min.", "Our DFT code, r²SCAN single point, 3 runs (22 atoms, spin-polarised, light settings): from 17 s (100 k-points) to 40 s (144 k-points) on 16 vCPUs (AMD EPYC), summing to 77 s.", "Our DFT code, r²SCAN relaxation (11 atoms, 225 k-points, 5 steps): 15 s on 16 vCPUs (AMD EPYC).", "Our DFT code, r²SCAN single point with band energies (11 atoms, 225 k-points, bands at 116 k-points): 16 s on 16 vCPUs (AMD EPYC).", "Our DFT code, r²SCAN single point with density of states (11 atoms, 112 k-points, 896-point k-mesh for the density of states): 37 s on 4 vCPUs (AMD EPYC).", "Our DFT code, r²SCAN+SOC single point with density of states (11 atoms, 112 k-points, 896-point k-mesh for the density of states): 29 s on 16 vCPUs (AMD EPYC).", "Together these used 54 vCPU-minutes."]}}